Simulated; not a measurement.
{"formula": "Mg8Ag2Sn", "space_group": "C2/m", "property": "relaxed structure and formation energy", "method": {"name": "r²SCAN", "program": "dft", "known_error": "On alloys and other crystals with few anions or none in our tests, it missed measured formation enthalpies by 0.05 eV per atom and volumes by 1.5% on average. Its competing phases and elements may have used any of our builds. Put on one zero, their energies agreed within 0.13 meV per atom in nine of ten, but about one magnetic run in fifty ended in another state."}, "notes": ["A learned potential took the relaxation's first steps, and DFT finished it. No distortion of lower symmetry was looked for, except any that an order of spins or orbitals brings, so the crystal may be unstable against one.", "The values with spin–orbit coupling rest on a further run, with no atom moved. All the others leave it out.", "The hull is built from a list of measured and predicted phases of these elements, in the same method. Most of those were relaxed by a learned potential and then loosely by DFT, which in a few left the potential's cell as it was.", "In our tests the cohesive energies of 22 transition metals missed by 0.4 eV per atom on average, and a compound carries its elements' errors in proportion.", "The states at the Fermi level are averaged over about 0.1 eV.", "A label such as Mg1 counts that element's sites, in the structure's order.", "The formation energy is relative to hcp Mg, fcc Ag and grey Sn.", "Our list of phases has no other structure of this formula, so none was compared.", "r²SCAN puts grey tin, the reference for Sn, about 0.1 eV per atom too far below white tin, the metal (against the real difference in Mehl et al., arXiv:2010.07168). So a metal's formation energy can be about 0.1 eV too high for each Sn atom, as our fit to measured intermetallics also finds, with a wide scatter. That changes its energy above the hull only where elemental Sn is a competing phase."], "values": {"formation_energy_eV_per_atom": -0.058, "energy_above_hull_meV_per_atom": 108, "cohesive_energy_eV_per_atom": 2.12, "band_gap_eV": 0.0, "states_at_fermi_level_per_eV_per_atom": 0.33, "unenhanced_sommerfeld_coefficient_mJ_per_K2_per_mol_of_atoms": 0.78, "density_g_per_cm3": 3.62, "volume_Å3_per_atom": 22.05, "magnetic_order": "none", "formation_energy_with_spin_orbit_eV_per_atom": -0.059, "band_gap_with_spin_orbit_eV": 0.0, "states_at_fermi_level_with_spin_orbit_per_eV_per_atom": 0.33, "dimensions_of_bonding": 3, "is_polar": false, "nearest_neighbours_Å": {"Mg–Ag": 2.71, "Mg–Sn": 2.95}, "neighbours": {"Mg1": "2 Ag at 2.71 Å, 1 Sn at 2.97 Å and 6 Mg (2 at 3.14, 2 at 3.26 and 2 at 3.31 Å)", "Mg2": "2 Ag at 2.89 Å, 8 Mg at 2.91 to 3.34 Å and 1 Sn at 2.95 Å", "Mg3": "2 Ag at 2.73 and 2.82 Å, 8 Mg at 3.05 to 3.34 Å and 2 Sn at 3.33 and 3.37 Å", "Ag": "8 Mg at 2.71 to 2.89 Å", "Sn": "12 Mg at 2.95 to 3.37 Å [cuboctahedron]"}, "lowest_mixture_of_other_formulas": [{"formula": "Mg26Ag7", "space_group": "Fm-3", "share_of_atoms": 0.5, "formation_energy_eV_per_atom": -0.117, "structure_is_from": "the Materials Project"}, {"formula": "Mg2Sn", "space_group": "Fm-3m", "share_of_atoms": 0.273, "formation_energy_eV_per_atom": -0.26, "structure_is_from": "the Materials Project"}, {"formula": "Mg2Ag", "space_group": "Fd-3m", "share_of_atoms": 0.227, "formation_energy_eV_per_atom": -0.16, "structure_is_from": "Alexandria"}], "energy_above_that_mixture_meV_per_atom": 108}, "structure": {"cell": {"a": 7.906, "b": 12.844, "c": 5.084, "beta": 110.03}, "sites": [["Mg", "4g", 0, 0.2313, 0], ["Mg", "4i", 0.3976, 0, 0.2017], ["Mg", "8j", 0.2054, 0.1212, 0.6041], ["Ag", "4h", 0, 0.3055, 0.5], ["Sn", "2a", 0, 0, 0]], "relaxed_in": "r²SCAN", "before_relaxation": {"source": "a calculated one from the Alexandria database", "space_group": "C2/m", "cell": {"a": 7.904, "b": 13.055, "c": 5.132, "beta": 111.4}, "sites": [["Mg", "4g", 0, 0.2284, 0], ["Mg", "4i", 0.4007, 0, 0.1998], ["Mg", "8j", 0.2072, 0.1195, 0.6084], ["Ag", "4h", 0, 0.3041, 0.5], ["Sn", "2a", 0, 0, 0]]}}, "notes_on_the_results": {"notes": ["No moments survive from a start with parallel spins."]}, "run_times": {"relaxation_and_ground_state": ["The learned potential PET-MAD, first guess at the structure, which DFT may not use (11 atoms): 22 s on 4 vCPUs (Intel Xeon).", "r²SCAN single point, 2 runs (11 atoms): 14 s (175 k-points, light settings) and 20 s (45 k-points, spin-polarised) on 4 vCPUs (Intel Xeon).", "r²SCAN single point, 2 runs (11 atoms): 7 s (350 k-points) and 11 s (175 k-points, spin-polarised, light settings) on 16 vCPUs.", "r²SCAN relaxation (11 atoms, 200 k-points, 6 steps): 24 s on 16 vCPUs (Intel Xeon).", "r²SCAN single point with band energies (11 atoms, 200 k-points, bands at 285 k-points): 26 s on 16 vCPUs (Intel Xeon).", "r²SCAN single point with density of states (11 atoms, 90 k-points, 720-point k-mesh for the density of states): 8 s on 16 vCPUs (AMD EPYC).", "r²SCAN+SOC single point with density of states (11 atoms, 90 k-points, 720-point k-mesh for the density of states): 24 s on 16 vCPUs (AMD EPYC).", "Together these used 30 vCPU-minutes."]}}